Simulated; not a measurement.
{"formula": "SrS3", "space_group": "Aea2", "property": "doping limits", "method": {"name": "r²SCAN+rVV10 supercells of the charged native defects, at one k-point, corrected for their size, and set against HSE06's band edges", "program": "VASP 6.6.1, with our DFT code for the band edges and the permittivity, and pydefect 0.10.1 for the correction", "known_error": "Where two crystals' limits differed by 0.75 eV or more, the one with the lower value had reached the higher measured carrier density in 26 of 26 p-type pairs, mostly against three oxides, and 36 of 47 n-type ones, and in wide gaps the limits can be too hopeful by 0.7 eV or more."}, "notes": ["The limits are from vacancies of Sr and S; the vacancy of a whole S₃ group; interstitial Sr and S; the antisites Sr on S and S on Sr. Net charges are in brackets, with any spin. The elements' usual charges are no guide here, so each is taken with its electrons paired at growing charges of both signs, up to one that is too great for it, and beyond 4 only as far as its ions' full charges lead. One that involves only Sr keeps its usual charge, though. Unpaired electrons are tried where one of those states has a level for them. A listed state needn't be the defect's stable one anywhere in the gap, and at a high charge may include carriers that the host traps beside it. A defect that rebuilds its bonds in a way that wasn't calculated may cost less, which would make a limit too hopeful. No group was calculated as an interstitial. The supercell has 48 atoms, and its images lie 10.6 Å apart. There, at one mean-value k-point, away from Γ, VASP relaxed 57 defect structures with PBEsol, and then, with r²SCAN+rVV10, each defect's best at each charge that it held. A relaxation stops, often at its first step in the second functional, once it is predicted to gain under 4 meV more in the first or 8 meV in the second, and that gain is counted. One that runs out of steps may have up to 50 meV left. The size correction (after Kumagai and Oba) uses a static permittivity of 8.0 to 15.8 by axis.", "A limit is the Fermi level at which the first of these native defects costs nothing, and says nothing of whether a dopant dissolves or is shallow.", "The remaining notes are on the crystal's structure and ground state.", "A real form can lie above another if it is made at high pressure or temperature. DFT can also misrank two forms, as r²SCAN puts rutile above anatase, and hcp Co above bcc.", "The gap in r²SCAN+rVV10 is typically 20 to 30% too narrow, by our tests."], "structure": {"cell": {"a": 6.825, "b": 8.121, "c": 7.088}, "sites": [["Sr", "4a", 0, 0, 0], ["S", "4a", 0, 0, 0.4635], ["S", "8b", 0.1394, 0.1673, 0.6405]], "relaxed_in": "r²SCAN+rVV10", "starting_structure": "a calculated one from the Materials Project"}, "values": {"host_band_gap_eV": 2.02, "p_type_limit_above_valence_band_eV": null, "n_type_limit_below_conduction_band_eV": null, "growth_for_these_limits": "the only one that competing phases leave"}, "ground_state": {"method": "r²SCAN+rVV10", "program": "our DFT code", "energy_above_hull_meV_per_atom": 22, "magnetic_order": "none"}, "notes_on_the_results": {"notes": ["Aligned by the mean electrostatic potential, HSE06's valence-band top lies 0.41 eV below r²SCAN+rVV10's, and its conduction-band bottom 0.34 eV above r²SCAN+rVV10's, whose gap is 1.27 eV with the supercell's settings. The chemical potentials are bounded by the crystal's competing phases, calculated in our DFT code with r²SCAN+rVV10 at 0 K. Any lower form of its own formula is ignored. These energies put the crystal 22 meV per atom above its competing phases of other formulas, which is within the functional's error, so it is taken as level with them, which narrows the chemical potentials' range or fixes them.", "p-type limit: not settled, since the whole cell rearranged around Sr on S (2+), which might pin first. The structures that did settle put it at −1.54 eV or more, counted from the valence-band top into the gap. Only with the Fermi level at that value would the S₃ vacancy (2+) cost nothing. This is with chemical potentials, counted from the elements at 0 K, of −4.98 eV for Sr and 0.00 eV for S, in equilibrium with elemental S and solid SrS from the Materials Project.", "In that growth, with the Fermi level at the valence-band top, the formation energies, in the order in which the donors would pin it, are 3.09 eV for the S₃ vacancy (2+), 3.65 eV for interstitial Sr (2+) and 3.86 eV for interstitial Sr (+, spin 1/2). Around the S₃ vacancy (2+), its 3 nearest Sr (at first 2.96 to 3.46 Å away) move about 0.25 Å outwards, counted from where the group's middle was.", "n-type limit: not settled, since the whole cell rearranged around one form of the S vacancy (2−) and one form of S on Sr (4−), which might pin first. The structures that did settle put it at 0.88 eV or more, counted from the conduction-band bottom into the gap. With the Fermi level at that value, the Sr vacancy (2−) costs nothing. This is in the same growth.", "In that growth, with the Fermi level at the conduction-band bottom, the formation energies, in the order in which the acceptors would pin it, are −1.77 eV for the Sr vacancy (2−), −1.20 eV for S on Sr (2−), −1.14 eV for the S vacancy (2−), −2.13 eV for S on Sr (4−), −1.04 eV for interstitial S (2−), −0.07 eV for the Sr vacancy (−, spin 1/2) and 0.58 eV for S on Sr (−, spin 1/2). For the S vacancy (4−), the S₃ vacancy (2−), the S₃ vacancy (4−), interstitial S (4−), Sr on S (2−) and Sr on S (4−) there is only a rough estimate from PBEsol, by which each would pin the Fermi level later. Around the Sr vacancy (2−), its 9 nearest S (at first 2.98 to 3.42 Å away) move by up to 0.2 Å outwards.", "The S vacancy (2+), the S vacancy (+), the S₃ vacancy (4+), the S₃ vacancy (+), the S₃ vacancy (3+), interstitial S (2+), interstitial S (+), Sr on S (4+), Sr on S (3+), S on Sr (2+) and S on Sr (+) are left out, since each doesn't hold that charge here, and takes electrons from the valence band or from distant atoms. Whether a defect holds a charge was tested only in PBEsol or r²SCAN, so a state that is left out might be held with the Fermi level between r²SCAN's band edge and HSE06's. A hole or an electron in a wide orbital that is made of a band's own states is taken to move with that band's edge from r²SCAN to HSE06. The formation energies above include that change, which is 0.41 eV for the Sr vacancy (−, spin 1/2) and 0.41 eV for S on Sr (−, spin 1/2).", "The remaining notes are on the crystal's structure and ground state.", "Another structure of this formula, one built by analogy with a form of BaS₃, in space group P-42_1m, lies 10 meV per atom below the crystal."]}, "run_times": {"this_property": ["Our DFT code, r²SCAN single point, 2 runs (8 atoms): 5 s (60 k-points) and 8 s (192 k-points) on 4 vCPUs.", "Our DFT code, r²SCAN single point with band energies (8 atoms, 60 k-points, bands at 79 k-points): 7 s on 16 vCPUs (Intel Xeon).", "Our DFT code, r²SCAN single point with band energies (8 atoms, 60 k-points, bands at 15 k-points): 7 s on 4 vCPUs (AMD EPYC 9R45).", "Our DFT code, HSE06 single point with band energies (8 atoms, 108 k-points, bands at 2 k-points): 58 s on 16 vCPUs (AMD EPYC).", "Our DFT code, r²SCAN single point with band energies (8 atoms, 108 k-points, bands at 4 k-points): 9 s on 4 vCPUs (AMD EPYC).", "Our DFT code, r²SCAN DFPT Γ-point phonons, permittivity and Born charges with their ground state (8 atoms, 128 k-points, further k-points of its own for the field's response): 31 s on 16 vCPUs (AMD EPYC).", "Our DFT code, r²SCAN DFPT Γ-point phonons with their ground state (8 atoms, 500 k-points): 40 s on 16 vCPUs (AMD EPYC).", "pydefect, finite-size charge corrections, 68 runs: 1 to 3 s each on 4 vCPUs, summing to 2.6 min.", "Its runs, timed or not, include those on the perfect crystal, and any on an element, but not those behind its hull of competing phases."]}}